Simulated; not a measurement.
{"formula": "NiCrO4", "space_group": "Cmcm", "property": "lattice thermal conductivity", "of": {"temperature_K": 300}, "method": {"name": "the phonons' Boltzmann equation with three-phonon, four-phonon and isotope scattering but none by spins, and wave-like tunnelling between branches, on forces from r²SCAN+U", "program": "The DFT code, phono3py 4.13 and FourPhonon 1.3, with our own scripts for the force constants", "known_error": "In our test of r²SCAN near 300 K on 44 crystals that are bonded in three dimensions, it lay typically 13% above single crystals' measured values and 50% above polycrystals', and one in ten was off by a factor of 2. None of those was a metal or a magnet, or held hydrogen."}, "notes": ["The crystal is taken as perfectly ordered, and any mixing of its elements on one kind of site, as in a solid solution, would usually lower the conductivity, and greatly if their masses differ widely.", "The conductivity is a mean over directions, for the perfect lattice as it is at 0 K, whether or not that survives to this temperature.", "The force constants were fitted to the forces in 58 randomly displaced supercells, with Born charges found by perturbation theory with PBEsol+U, on the crystal as relaxed in that, with a U of 2.8 eV on Cr and 6.2 eV on Ni.", "The forces are those of the antiferromagnetic state that was calculated, at 0 K. Heat that the spins carry is left out, and so is their scattering of phonons. That scattering would lower the lattice's part, above all where the spins are disordered. In our test at 300 K, MnF₂, MnO and MnTe, and NiO and Fe₂O₃ with a U, came out at 0.7 to 1.4 times their measured conductivities, but Cr₂O₃ at 3.4 times.", "The strongest bonds set the cubic forces' share, which says little of a loosely held atom.", "The carriers' medians are weighted by the heat that each mode carries, and that of the free path needn't be the product of the other two. These medians follow whichever modes still carry the heat, so more scattering can raise them.", "Branches are counted from the lowest at each wavevector.", "The phonons' mesh has 630 wavevectors, and a listed mode's share of the heat is that of all its equivalent wavevectors together. The modes nearest Γ also stand for the longer waves that the mesh misses, so their shares, and those of the lowest frequencies, depend on the mesh.", "Tunnelling between branches is in the conductivity, and is left out of the shares of the heat and of the medians.", "The grains' walls are taken to scatter every phonon. The values by axis within one grain have the bulk crystal's tunnelling.", "An element's sites are numbered in the order in which the structure lists them.", "The heat capacity and the diffusivity too are the vibrations' alone.", "Wavevectors q are in the reciprocal axes of the conventional cell.", "The remaining notes are on the crystal's structure and ground state.", "In our tests on oxides of divalent Mn or Ni, the gap in r²SCAN with a U was mostly too narrow, by up to 1.8 eV.", "r²SCAN+U can choose the wrong magnetic order, or give one to a crystal that really has none."], "values": {"conductivity_W_per_m_K": 13, "conductivity_by_axis_W_per_m_K": {"a": 15, "b": 11, "c": 12}, "isotopically_pure_conductivity_W_per_m_K": 13, "conductivity_in_100_nm_grains_W_per_m_K": 7.9, "conductivity_by_axis_within_one_100_nm_grain_W_per_m_K": {"a": 9.5, "b": 6.6, "c": 7.6}, "frequency_below_which_heat_is_carried_in_100_nm_grains_cm-1": {"50%": 105, "90%": 220}, "percent_of_heat_by_the_lowest_three_branches_in_100_nm_grains": 70, "lattice_thermal_diffusivity_mm2_per_s": 4.9, "isochoric_heat_capacity_MJ_per_m3_K": 2.58, "heat_carriers": {"median_free_path_nm": 40, "median_speed_km_per_s": 3.3, "median_lifetime_ps": 12, "percent_of_heat_capacity_that_carries_half_the_heat": 1.5}, "frequency_below_which_heat_is_carried_cm-1": {"50%": 81, "90%": 180}, "percent_of_heat_by_frequency_cm-1": {"0 to 25": 2, "25 to 50": 23, "50 to 75": 20, "75 to 100": 17, "100 to 125": 15, "125 to 150": 8, "150 to 175": 3, "175 to 200": 3, "200 to 225": 2, "225 to 250": 2, "over 250": 4}, "percent_of_heat_by_branch": {"1": 31, "2": 23, "3": 26, "4": 4, "5": 3, "6": 2, "7 to 36": 11}, "modes_that_carry_the_most_heat": [{"branch": 1, "at": "q = (1/9, 0, 1/7)", "equivalent_wavevectors": 4, "frequency_cm-1": 34, "speed_km_per_s": 3.3, "lifetime_ps": 130, "percent_of_heat": 3.4}, {"branch": 3, "at": "q = (1/9, 0, 0)", "equivalent_wavevectors": 2, "frequency_cm-1": 50, "speed_km_per_s": 7.3, "lifetime_ps": 51, "percent_of_heat": 3.2}, {"branch": 3, "at": "q = (0, 1/5, 0)", "equivalent_wavevectors": 2, "frequency_cm-1": 45, "speed_km_per_s": 5.5, "lifetime_ps": 63, "percent_of_heat": 2.9}, {"branch": 3, "at": "q = (1/9, 1/5, 0)", "equivalent_wavevectors": 4, "frequency_cm-1": 66, "speed_km_per_s": 6.4, "lifetime_ps": 24, "percent_of_heat": 2.4}, {"branch": 3, "at": "q = (0, 0, 1/7)", "equivalent_wavevectors": 2, "frequency_cm-1": 41, "speed_km_per_s": 5.1, "lifetime_ps": 54, "percent_of_heat": 2.1}, {"branch": 1, "at": "q = (1/9, 0, 0)", "equivalent_wavevectors": 2, "frequency_cm-1": 23, "speed_km_per_s": 3.5, "lifetime_ps": 130, "percent_of_heat": 1.8}, {"branch": 1, "at": "q = (1/9, 1/5, 1/7)", "equivalent_wavevectors": 8, "frequency_cm-1": 43, "speed_km_per_s": 3.3, "lifetime_ps": 37, "percent_of_heat": 1.7}, {"branch": 3, "at": "q = (1/9, 1/5, 1/7)", "equivalent_wavevectors": 8, "frequency_cm-1": 79, "speed_km_per_s": 5.9, "lifetime_ps": 12, "percent_of_heat": 1.7}], "heat_capacity_weighted_anharmonic_linewidth_percent_of_frequency": 1.2, "cubic_forces_at_classical_thermal_displacements_percent_of_harmonic": 14, "four_phonon_percent_of_heat_carrying_phonons_scattering": 5, "tunnelling_percent_of_conductivity": 2}, "structure": {"cell": {"a": 5.466, "b": 8.211, "c": 6.175}, "sites": [["Ni", "4a", 0, 0, 0], ["Cr", "4c", 0, 0.3576, 0.25], ["O", "8f", 0, 0.2438, 0.0381], ["O", "8g", 0.2541, 0.4745, 0.25]], "relaxed_in": "r²SCAN+U (U = 2.4 eV on Ni and 1 eV on Cr)", "starting_structure": "a measured one from the Crystallography Open Database"}, "ground_state": {"method": "r²SCAN+U", "program": "dft", "energy_above_hull_meV_per_atom": 0, "magnetic_order": "antiferromagnetic"}, "notes_on_the_results": {"notes": ["The conductivity would be 5% higher without four-phonon scattering, and unchanged in the relaxation-time approximation.", "Our own correction for the longest sound waves, which phono3py's mesh samples poorly, gives 13% of the conductivity.", "By the fitted force constants, the lowest optical mode at Γ is 147 cm⁻¹, moving the atoms mostly along c, with 59% of its kinetic energy on O (57% on O1) and 41% on Cr; and the lowest mode of the waves that double the cell, at q = (0, 0, 1/2), is 96 cm⁻¹, moving the atoms mostly along b, with 39% of its kinetic energy on Ni, 35% on O (19% on O1 and 16% on O2) and 26% on Cr.", "A separate calculation of its harmonic spectrum, by frozen waves, found no imaginary mode at its own wavevectors."]}, "run_times": {"this_property": ["Drawing of randomly displaced supercells: 3 s on 4 vCPUs (AMD EPYC).", "r²SCAN+U single point, 62 runs (spin-polarised): from 22 s (72 atoms, 4 k-points) to 2.1 min (120 atoms, 2×2×2 k-mesh) on 16 vCPUs, summing to 61 min.", "PBEsol+U single point (24 atoms, 36 k-points, spin-polarised): 15 s on 4 vCPUs (AMD EPYC).", "PBEsol+U single point (24 atoms, 144 k-points, spin-polarised): 16 s on 16 vCPUs (AMD EPYC).", "PBEsol+U relaxation (24 atoms, 36 k-points, spin-polarised, 6 steps): 12 s on 16 vCPUs (AMD EPYC).", "PBEsol+U single point with band energies, 2 runs (24 atoms, 144 k-points, spin-polarised): 12 s (bands at 11 k-points) and 18 s (bands at 73 k-points) on 16 vCPUs (AMD EPYC).", "PBEsol+U DFPT permittivity and Born charges with their ground state (24 atoms, 72 k-points, 288-point k-mesh for the field's response in a reduced basis, spin-polarised): 5.3 min on 16 vCPUs (AMD EPYC).", "phono3py and FourPhonon, phonon Boltzmann transport with three-phonon scattering and randomly sampled four-phonon processes, after a fit of force constants to given forces (12 atoms, 630 three-phonon q-points): 3.2 min on 16 vCPUs (Intel Xeon).", "Together these used 19 vCPU-hours."]}}